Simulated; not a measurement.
{"formula": "Sr2Ca2Bi2S", "space_group": "I4/mmm", "property": "Seebeck coefficient against doping and temperature", "of": {"carriers": "electrons"}, "method": {"name": "Boltzmann equation at a constant relaxation time, on HSE06's bands with spin–orbit coupling", "program": "The DFT code and BoltzTraP2 26.3.1", "known_error": "In our tests on 16 doped crystals with gaps under 1 eV in r²SCAN, it missed 66 measured coefficients by 20 μV/K in the median, and nine in ten by under 70. Our tests had bands that were fitted to HSE06's levels at fewer k-points. Our checks add no k-points between the lines that a note describes, so a value can occasionally be off by several times what they show, above all where many bands cross near an edge, as in a supercell."}, "notes": ["Each mass is that of one parabolic band with as many electrons and the same conductivity or Seebeck coefficient. Those are of the electrons alone, and count the undoped crystal's own among them.", "The values without an axis are for grains of all orientations side by side.", "While one sign of carrier conducts, the coefficient depends on how the relaxation time changes with energy, and not on its length. The second set of values has scattering in proportion to the density of states, which in doped crystals missed measurements by more, nearly always falling short, and sometimes had the wrong sign.", "Doping only moves the Fermi level in the static crystal's bands, which is crude at 10²¹ per cm³. Phonon drag and polarons are left out, and whether the crystal can be so doped or so heated isn't calculated.", "The remaining notes are on the crystal's structure and ground state.", "Without spin–orbit coupling, the gap in r²SCAN+rVV10 of a compound of Pb, Bi or Po can be far wider than the real one, as it is in PbTe and Bi₂Te₃.", "With spin–orbit coupling a gap in r²SCAN+rVV10 is usually too narrow, so it needn't be nearer the real one than the gap without."], "caution": "Some of these results are doubtful; see the notes after them.", "values": {"net_doping_per_cm3": [1e+18, 1e+19, 1e+20, 1e+21], "seebeck_coefficient_microvolt_per_K": {"300 K": [-361, -176, -53, null], "600 K": [-457, -264, -107, null], "900 K": [-464, -328, -160, -87]}, "seebeck_coefficient_with_scattering_by_density_of_states_microvolt_per_K": {"300 K": [-306, -125, -11, null], "600 K": [-391, -199, -39, null], "900 K": [-393, -250, -75, 9]}, "seebeck_coefficient_by_axis_microvolt_per_K": {"a": {"300 K": [-358, -174, -55, null], "600 K": [-458, -265, -112, null], "900 K": [-483, -333, -166, -85]}, "c": {"300 K": [null, null, null, null], "600 K": [null, null, null, null], "900 K": [-361, -302, null, null]}}, "conductivity_over_relaxation_time_1e18_per_ohm_m_s": {"300 K": [null, 1.1, 8.6, null], "600 K": [0.1, 0.97, 7.7, null], "900 K": [0.091, 0.81, 6.7, 38]}, "conductivity_over_relaxation_time_by_axis_1e18_per_ohm_m_s": {"a": {"300 K": [0.15, 1.4, 11, null], "600 K": [0.13, 1.2, 9.9, null], "900 K": [0.12, 1.0, 8.8, 52]}, "c": {"300 K": [null, null, 4.2, null], "600 K": [null, null, 3.3, null], "900 K": [0.042, 0.34, 2.6, 9.2]}}, "undoped_seebeck_coefficient_microvolt_per_K": {"600 K": null, "900 K": -65}, "undoped_seebeck_coefficient_with_scattering_by_density_of_states_microvolt_per_K": {"600 K": null, "900 K": null}, "undoped_seebeck_coefficient_by_axis_microvolt_per_K": {"a": {"600 K": -294, "900 K": -167}, "c": {"600 K": null, "900 K": null}}, "undoped_conductivity_over_relaxation_time_1e18_per_ohm_m_s": {"600 K": 0.0016, "900 K": 0.037}, "undoped_conductivity_over_relaxation_time_by_axis_1e18_per_ohm_m_s": {"a": {"600 K": 0.0017, "900 K": 0.041}, "c": {"600 K": 0.0014, "900 K": 0.028}}, "undoped_carriers_of_each_sign_per_cm3": {"600 K": 9200000000000000.0, "900 K": 2.5e+17}, "fermi_level_above_the_conduction_band_bottom_eV": {"300 K": [-0.04, 0.03, 0.18, null], "600 K": [-0.15, -0.02, 0.16, null], "900 K": [-0.28, -0.1, 0.12, 0.47]}, "conductivity_mass_in_electron_masses": {"300 K": [null, 0.25, 0.33, null], "600 K": [0.28, 0.29, 0.37, null], "900 K": [0.34, 0.35, 0.42, 0.75]}, "seebeck_mass_in_electron_masses": {"300 K": [0.35, 0.36, 0.38, null], "600 K": [0.38, 0.38, 0.42, null], "900 K": [0.42, 0.43, 0.48, 1.0]}, "highest_power_factor_over_relaxation_time_1e10_W_per_m_K2_s": {"300 K": null, "600 K": 14, "900 K": 28}, "doping_at_that_power_factor_per_cm3": {"300 K": null, "600 K": 1e+21, "900 K": 1e+21}, "seebeck_coefficient_at_that_power_factor_microvolt_per_K": {"300 K": null, "600 K": -60, "900 K": -87}, "with_a_coefficient_of_at_least_100_microvolt_per_K": {"highest_power_factor_over_relaxation_time_1e10_W_per_m_K2_s": {"600 K": 9.2, "900 K": 22}, "doping_at_that_power_factor_per_cm3": {"600 K": 5e+19, "900 K": 5e+20}, "seebeck_coefficient_at_that_power_factor_microvolt_per_K": {"600 K": -146, "900 K": -100}}, "gap_of_these_bands_eV": 0.77}, "structure": {"cell": {"a": 5.201, "c": 17.346}, "sites": [["Sr", "4e", 0, 0, 0.1738], ["Ca", "4c", 0, 0.5, 0], ["Bi", "4e", 0, 0, 0.3684], ["S", "2a", 0, 0, 0]], "relaxed_in": "r²SCAN+rVV10", "starting_structure": "a calculated one from the Alexandria database"}, "ground_state": {"method": "r²SCAN+rVV10", "program": "dft", "energy_above_hull_meV_per_atom": 0, "magnetic_order": "none"}, "notes_on_the_results": {"notes": ["HSE06's levels were calculated at every k-point. A rough fit to them, from r²SCAN's bands, served only to choose the first of those k-points.", "The bands have a gap of 0.77 eV, against a gap of 0.65 eV in r²SCAN with spin–orbit coupling. HSE06 was made self-consistent on a thin k-mesh, which can widen a narrow gap by about 0.05 eV.", "Within 0.3 eV of their bottom, the conduction bands have minima at the zone-boundary point k = (0, 0, 1) (one valley) and at Γ (one valley, 0.01 eV higher). Here k is in the reciprocal axes of the conventional cell. Valleys with a barrier of under 15 meV between them count as one. Where two bands cross, the interpolation can make the crossing look like a valley.", "The sums count the calculated bands' states within 1.2 eV of the band edges, with BoltzTraP2's limit on the Fermi function's argument (fd._FD_XMAX) set to 60. For the second set, our script finds the mean squared velocity at each energy in bins of 0.005 meV, on up to eight randomly shifted k-meshes.", "BoltzTraP2 interpolated the bands from 259 k-points that symmetry leaves distinct, and misses further points near the edges by about 1 meV. The crystal's lattice planes lie up to 8.7 Å apart, so each k-point near a band edge was put on a line of 12 across the zone, at right angles to those planes. As a check, the sums were repeated with lines of half as many, and with a Fourier series that is smoother from one line to the next, each time with other random shifts. That changes the given tables of Seebeck coefficients and conductivities by 5% or less, with a coefficient's size taken as at least 86 μV/K and at most 500. Any that it changes by over 5%, or doesn't give, is null, as is an axis's coefficient wherever its conductivity is. So is any mass or power factor that rests on one, or itself changes by over 10%, or whose best doping isn't settled.", "The undoped crystal's own electrons and holes change the coefficient by 10 μV/K or more up to 10¹⁸ per cm³ at 900 K, and the second set's often at heavier doping and lower temperature too. Those values hang on the gap, and on giving electrons and holes the same relaxation time.", "The undoped values hang on the gap, and the coefficient above all on the assumption that electrons and holes have the same relaxation time. At 600 K they hold only for a perfect crystal, since a real one's defects can outnumber so few carriers. At 300 K so few carriers cross the gap that they aren't given.", "A Seebeck coefficient is also null where the Fermi level would lie over 0.5 eV beyond the gap, which wasn't calculated.", "The highest power factor is sought among the dopings of 10¹⁷ to 10²¹ per cm³ that give the coefficient the carriers' own sign, and leave the Fermi level within 0.5 eV of the gap. At 600 and 900 K it is still rising at one of those limits. At 600 and 900 K its coefficient is under 100 μV/K in size, so the carriers' own conduction of heat would leave a poor thermoelectric."]}, "run_times": {"this_property": ["r²SCAN single point, 2 runs (7 atoms): 6 s (36 k-points) and 9 s (147 k-points) on 4 vCPUs (AMD EPYC).", "r²SCAN single point with band energies, 2 runs (7 atoms, 36 k-points): 6 s (bands at 12 k-points) and 15 s (bands at 50 k-points) on 4 vCPUs (AMD EPYC).", "r²SCAN+SOC single point with band energies, 4 runs (7 atoms, 36 k-points): from 10 s (bands at 18 k-points) to 32 s (bands at 47 k-points) on 16 vCPUs (Intel Xeon), summing to 66 s.", "r²SCAN+SOC single point with band energies, 3 runs (7 atoms, 36 k-points): from 20 s (bands at 5 k-points) to 29 s (bands at 14 k-points) on 4 vCPUs (Intel Xeon), summing to 71 s.", "Gaussian-process model of a hybrid's correction to the bands, 5 runs: 1 to 2 s each on 4 vCPUs (AMD EPYC), summing to 8 s.", "HSE06+SOC single point with band energies, 4 runs (7 atoms, 25 k-points, light settings): from 51 s (bands at 21 k-points) to 1.7 min (bands at 17 k-points) on 16 vCPUs, summing to 5.7 min.", "HSE06+SOC single point with band energies, 3 runs (7 atoms, 25 k-points, light settings): from 2.3 min (bands at 7 k-points) to 21 min (bands at 148 k-points) on 16 vCPUs (Intel Xeon), summing to 42 min.", "BoltzTraP2, band interpolation and Boltzmann transport, 3 runs (7 atoms, 9 bands): from 13 s to 19 s (both of those: 259 irreducible k-points) on 4 vCPUs (Intel Xeon), summing to 50 s.", "BoltzTraP2, band interpolation and search for valleys (7 atoms, 9 bands, 109 irreducible k-points): 6 s on 4 vCPUs (Intel Xeon).", "Together these used 13 vCPU-hours."]}}